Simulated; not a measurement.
{"formula": "TlH2Br3", "space_group": "C2/c", "property": "Bader charges", "method": {"name": "r²SCAN+rVV10, with Bader's analysis of the density", "program": "our DFT code", "known_error": "In our tests on over 100 crystals, our DFT code's and VASP's mean charges of an element differed by 0.01 e in the median, and by about 0.3 e at most, in perchlorates, where our DFT code's match a calculation with all the electrons."}, "notes": ["Sites are numbered by element in the order of the structure's list, and are given only where an element's atoms differ by 0.05 e or more.", "A Bader charge is not an oxidation state: in a salt it's usually smaller, and in an alloy it also counts how the atoms share the space.", "Our own script averages the atoms' charges, and gives any maximum of the density on a bond between two like atoms of a non-metal or metalloid to those atoms.", "The values leave out spin–orbit coupling.", "The remaining notes are on the crystal's structure and ground state.", "Without spin–orbit coupling, the gap in r²SCAN+rVV10 of a halide of Tl or Pb is typically about 10% too narrow.", "With spin–orbit coupling a gap in r²SCAN+rVV10 is usually too narrow, so it needn't be nearer the real one than the gap without."], "caution": "The crystal's structure or ground state is in some doubt; see the notes after the results.", "structure": {"cell": {"a": 11.077, "b": 8.351, "c": 7.578, "beta": 123.63}, "sites": [["Tl", "4e", 0, 0.1667, 0.25], ["H", "8f", 0.1296, 0.3901, 0.7732], ["Br", "4e", 0, 0.7805, 0.25], ["Br", "8f", 0.2156, 0.4751, 0.2543]], "relaxed_in": "r²SCAN+rVV10", "starting_structure": "a calculated one from the Alexandria database"}, "values": {"mean_charges_e": {"Tl": 0.74, "H": 0.26, "Br": -0.42}, "charges_of_unlike_sites_e": {"Br1": -0.53, "Br2": -0.36}, "mean_basin_volumes_Å3": {"Tl": 32.8, "H": 4.0, "Br": 35.0}}, "ground_state": {"method": "r²SCAN+rVV10", "program": "our DFT code", "energy_above_hull_meV_per_atom": 21, "magnetic_order": "none"}, "notes_on_the_results": {"notes": ["The remaining notes are on the crystal's structure and ground state.", "The crystal's relaxation moved far from the starting structure."]}, "run_times": {"this_property": ["Our DFT code, r²SCAN+rVV10 single point with Bader charges (12 atoms, 144 k-points): 10 s on 16 vCPUs (Intel Xeon)."]}}